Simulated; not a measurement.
{"formula": "Y2Ru4Ge3P", "space_group": "P4mm", "property": "electric field gradients and quadrupole couplings", "method": {"name": "r²SCAN", "program": "dft", "known_error": "In our tests on 74 crystals, 83 quadrupole couplings of various elements lay typically 10% from the measured ones, and within 25% four times in five, though small ones can be far off."}, "notes": ["The gradients are for atoms at rest. Vzz is the tensor's principal value of largest size. A coupling is the size of eQVzz/h, for the isotope's tabulated quadrupole moment Q (Stone, IAEA, INDC(NDS)-0833, 2021). A site's number counts its element's sites in the structure's order."], "values": {"sites": {"Y1": {"Vzz_1e21_V_per_m2": -8.59, "asymmetry": 0.0}, "Y2": {"Vzz_1e21_V_per_m2": -7.02, "asymmetry": 0.0}, "Ru1": {"Vzz_1e21_V_per_m2": 4.86, "asymmetry": 0.08, "isotope": "101Ru", "quadrupole_coupling_size_MHz": 54.1, "highest_NQR_line_MHz": 16.2}, "Ru2": {"Vzz_1e21_V_per_m2": 1.58, "asymmetry": 0.4, "isotope": "101Ru", "quadrupole_coupling_size_MHz": 17.5, "highest_NQR_line_MHz": 5.1}, "Ge1": {"Vzz_1e21_V_per_m2": 7.46, "asymmetry": 0.0, "Vzz_axis": "along c (towards a neighbouring Ge)", "isotope": "73Ge", "quadrupole_coupling_size_MHz": 35.3, "highest_NQR_line_MHz": 5.89}, "Ge2": {"Vzz_1e21_V_per_m2": 3.62, "asymmetry": 0.0, "Vzz_axis": "along c (towards a neighbouring Ge)", "isotope": "73Ge", "quadrupole_coupling_size_MHz": 17.2, "highest_NQR_line_MHz": 2.86}, "Ge3": {"Vzz_1e21_V_per_m2": 9.32, "asymmetry": 0.0, "Vzz_axis": "along c (towards a neighbouring P)", "isotope": "73Ge", "quadrupole_coupling_size_MHz": 44.2, "highest_NQR_line_MHz": 7.36}, "P": {"Vzz_1e21_V_per_m2": 3.02, "asymmetry": 0.0}}}, "structure": {"cell": {"a": 4.175, "c": 9.799}, "sites": [["Y", "1a", 0, 0, 0], ["Y", "1b", 0.5, 0.5, 0.493], ["Ru", "2c", 0.5, 0, 0.2439], ["Ru", "2c", 0.5, 0, 0.7582], ["Ge", "1a", 0, 0, 0.3679], ["Ge", "1a", 0, 0, 0.6284], ["Ge", "1b", 0.5, 0.5, 0.1194], ["P", "1b", 0.5, 0.5, 0.8619]], "relaxed_in": "r²SCAN", "starting_structure": "a guess, made by putting other elements into another crystal's structure, and relaxing or resizing it with learned potentials"}, "ground_state": {"method": "r²SCAN", "program": "dft", "energy_above_hull_meV_per_atom": 1, "magnetic_order": "none"}, "notes_on_the_results": {"notes": ["By Löwdin's projections, Ge1's p orbital along the axis of Vzz holds 0.90 electrons, and the two across it 1.03 each on average; Ge2's p orbital along the axis of Vzz holds 0.93 electrons, and the two across it 1.01 each on average; Ge3's p orbital along the axis of Vzz holds 0.87 electrons, and the two across it 1.03 each on average. These counts move charge from anions to cations, so they compare only between sites with like neighbours, and to about 0.03 electron. In our tests an imbalance of under 0.2 electron followed the gradient poorly.", "At Y1, Y2, Ru1, Ru2 and P, a coarser mesh of k-points may change the gradient by up to a quarter, or by 0.04 × 10²¹ V/m² where it is small."]}, "run_times": {"this_property": ["r²SCAN single point with electric field gradients, 2 runs (10 atoms): 15 s (1,152 k-points) and 25 s (2,352 k-points) on 16 vCPUs (AMD EPYC).", "r²SCAN single point (10 atoms, 576 k-points): 41 s on 4 vCPUs (AMD EPYC).", "Together these used 13 vCPU-minutes."]}}